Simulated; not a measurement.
{"formula": "K2SrMnBr6", "space_group": "P2_1/c", "property": "relaxed structure and formation energy", "method": {"name": "r²SCAN+U+rVV10 (U = 1.7 eV on Mn)", "program": "dft", "known_error": "On oxides and halides with a U in our tests, it missed measured formation enthalpies by 0.03 eV per atom and volumes by 2% on average. Its competing phases and elements may have used any of our builds. Put on one zero, their energies agreed within 0.13 meV per atom in nine of ten, but about one magnetic run in fifty ended in another state."}, "notes": ["A learned potential took the relaxation's first steps, and DFT finished it. No distortion of lower symmetry was looked for, except any that an order of spins or orbitals brings, so the crystal may be unstable against one.", "The hull is built from a list of measured and predicted phases of these elements, in the same method. Most of those were relaxed by a learned potential and then loosely by DFT, which in a few left the potential's cell as it was.", "The energies of the metals with a U, and of O₂, F₂ and Cl₂, each have a shift that is fitted to measured formation enthalpies.", "A label such as Br1 counts that element's sites, in the structure's order.", "The formation energy is relative to bcc K, fcc Sr (ferromagnetic in r²SCAN+rVV10, unlike the real metal; the moments lower that metal by about 8 meV per Sr atom), Mn's fitted energy and solid Br₂.", "Our list of phases has no other structure of this formula, so none was compared.", "In our tests on five chlorides and bromides, the gap in r²SCAN with a U was up to 1.5 eV too narrow.", "r²SCAN+U+rVV10 can choose the wrong magnetic order, or give one to a crystal that really has none."], "caution": "Some of these results are doubtful; see the notes after them.", "structure": {"cell": {"a": 7.412, "b": 7.951, "c": 13.059, "beta": 123.88}, "sites": [["K", "4e", 0.2861, 0.0864, 0.7541], ["Sr", "2a", 0, 0, 0], ["Mn", "2d", 0.5, 0, 0.5], ["Br", "4e", 0.1536, 0.0279, 0.266], ["Br", "4e", 0.2543, 0.6782, 0.0547], ["Br", "4e", 0.3864, 0.2069, 0.0569]], "relaxed_in": "r²SCAN+U+rVV10 (U = 1.7 eV on Mn)", "before_relaxation": {"source": "a calculated one from the Alexandria database", "space_group": "P2_1/c", "cell": {"a": 7.648, "b": 8.018, "c": 13.341, "beta": 124.23}, "sites": [["K", "4e", 0.2791, 0.0742, 0.7541], ["Sr", "2a", 0, 0, 0], ["Mn", "2d", 0.5, 0, 0.5], ["Br", "4e", 0.164, 0.0267, 0.267], ["Br", "4e", 0.2637, 0.6839, 0.0513], ["Br", "4e", 0.3742, 0.2136, 0.0544]]}}, "values": {"formation_energy_eV_per_atom": -1.887, "energy_above_hull_meV_per_atom": 31, "band_gap_eV": 4.45, "gap_is_direct": false, "least_direct_gap_eV": 4.57, "density_g_per_cm3": 3.64, "volume_Å3_per_atom": 31.95, "magnetic_order": "antiferromagnetic", "kind_of_order_is_decided_in_this_method": false, "net_moment_μB_per_formula_unit": 0.0, "dimensions_of_bonding": 3, "is_polar": false, "nearest_neighbours_Å": {"Mn–Br": 2.69, "Sr–Br": 3.0, "K–Br": 3.25}, "neighbours": {"K": "8 Br at 3.25 to 3.85 Å [1 more Br at 4.40 Å]", "Sr": "6 Br (2 at 3.00, 2 at 3.01 and 2 at 3.02 Å) [SrBr₆ octahedron]", "Mn": "6 Br (2 at 2.69, 2 at 2.70 and 2 at 2.72 Å) [MnBr₆ octahedron]", "Br1": "1 Mn at 2.69 Å, 1 Sr at 3.00 Å and 2 K at 3.25 Å", "Br2": "1 Mn at 2.70 Å, 1 Sr at 3.02 Å and 3 K (1 at 3.25, 1 at 3.44 and 1 at 3.85 Å)", "Br3": "1 Mn at 2.72 Å, 1 Sr at 3.01 Å and 3 K (1 at 3.28, 1 at 3.47 and 1 at 3.72 Å)"}, "lowest_mixture_of_other_formulas": [{"formula": "KMnBr3", "space_group": "Pnma", "share_of_atoms": 0.417, "formation_energy_eV_per_atom": -1.572, "structure_is_from": "the Materials Project"}, {"formula": "KSr2Br5", "space_group": "P2_1/c", "share_of_atoms": 0.4, "formation_energy_eV_per_atom": -2.334, "structure_is_from": "the Materials Project"}, {"formula": "K4MnBr6", "space_group": "R-3c", "share_of_atoms": 0.183, "formation_energy_eV_per_atom": -1.795, "structure_is_from": "the Materials Project"}], "energy_above_that_mixture_meV_per_atom": 31}, "notes_on_the_results": {"notes": ["Through its 6 Br, Sr shares corners with 6 Mn. Through its 6 Br, Mn shares corners with 6 Sr. That count leaves out K.", "The magnetic order is undecided, since the lowest states are too close to rank with confidence. The spins lie 7.4 Å or more apart and hardly couple, so they would be paramagnetic at all but the lowest temperatures.", "The gap depends on the order: in r²SCAN+U+rVV10 and on the same k-points, another state, with a net moment of 5.0 μB per formula unit, has a gap that is 0.09 eV narrower.", "Occupations of the d shells' natural orbitals, out of 1 for each spin, with U = 1.7 eV on Mn: Mn, majority 1.00 × 5 and minority 0.09 × 2, 0.02 × 3.", "The band gap is indirect, from the zone-boundary point k = (0, 0.5, 0.5) to Γ. The least direct gap lies at a point near k = (0.25, 0.14, −0.73). Here k is in the reciprocal axes of the conventional cell."]}, "run_times": {"relaxation_and_ground_state": ["The learned potential PET-OMat, first guess at the structure, which DFT may not use (20 atoms): 15 s on 4 vCPUs (AMD EPYC).", "r²SCAN+U+rVV10 single point, 10 runs (spin-polarised): from 6 s (20 atoms, 18 k-points) to 22 s (20 atoms, 72 k-points) on 16 vCPUs, summing to 2.0 min.", "r²SCAN+U+rVV10 single point (20 atoms, 12 k-points, spin-polarised, light settings): 32 s on 4 vCPUs (Intel Xeon).", "r²SCAN+U+rVV10 relaxation (20 atoms, 18 k-points, spin-polarised, 5 steps): 22 s on 16 vCPUs (Intel Xeon).", "r²SCAN+U+rVV10 single point with band energies, 2 runs (20 atoms, 72 k-points, spin-polarised): 26 s (bands at 63 k-points) and 2.0 min (bands at 96 k-points) on 16 vCPUs.", "Together these used 79 vCPU-minutes."]}}